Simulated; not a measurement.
{"formula": "Ti5Ga3", "space_group": "P6_3/mcm", "property": "surface energy and work function", "of": {"face": "(1 0 -1 1)", "termination": "Ga, with Ti at 0.64 Å and Ti at 1.28 Å beneath it as cut"}, "method": {"name": "r²SCAN on a slab", "program": "dft", "known_error": "In our r²SCAN tests on four faces of Fe and Ni, work functions were 0.25 to 1.0 eV too low, and Fe's mean surface energy matched measurement; other magnets' are untested."}, "notes": ["The slab was started in the crystal's magnetic order, and no other was tried at the face.", "The surface stress is rough: in our test on one face of a metal, it went from 0.8 to 1.9 N/m with the mesh and the thickness.", "The moments are sizes, for each element's outermost atoms, however deep those lie. Each is within a sphere whose radius is about 0.4 of its atom's shortest bond, so a change in that bond at the face changes the value by that alone.", "The cut isn't flat, but goes round some atoms.", "The cut breaks 31.3 Ti–Ga (2.68 to 2.90 Å), 28.2 Ti–Ti (2.65 to 3.23 Å) and 7.8 Ga–Ga (3.10 Å) bonds per nm², for the two new faces together.", "The slab is bare and stoichiometric. A learned potential (PET-OMat) chose its cut and starting positions, from which r²SCAN relaxed it. A reconstruction may have been missed, and no other thickness was tried.", "The remaining notes are on the crystal's structure and ground state.", "A real form can lie above another if it is made at high pressure or temperature. DFT can also misrank two forms, as r²SCAN puts rutile above anatase, and hcp Co above bcc.", "r²SCAN can give a metal moments that are too large, or that the real one lacks, and can choose the wrong order."], "caution": "Some of these results are doubtful; see the notes after them.", "structure": {"cell": {"a": 7.572, "c": 5.303}, "sites": [["Ti", "4d", "1/3", "2/3", 0], ["Ti", "6g", 0.239, 0, 0.25], ["Ga", "6g", 0.6059, 0, 0.25]], "relaxed_in": "r²SCAN", "starting_structure": "a calculated one from the Materials Project", "slab": {"atoms": 48, "thickness_A": 12.4, "surface_cell": {"a": 7.57, "b": 9.24, "gamma": 65.8}}}, "values": {"surface_energy_J_per_m2": 1.99, "work_function_eV": 4.16, "tensile_surface_stress_averaged_over_directions_N_per_m": 0.5, "outer_atoms_move_out_from_slab_middle_A": {"Ga": -0.9}, "moment_within_spheres_of_topmost_atoms_μB": {"Ti": 1.24}, "their_moment_within_spheres_in_the_crystal_μB": {"Ti": 0.15}}, "ground_state": {"method": "r²SCAN", "program": "dft", "energy_above_hull_meV_per_atom": 26, "magnetic_order": "ferromagnetic"}, "notes_on_the_results": {"notes": ["Those differ slightly, which adds to the error of any difference between the runs, and can by itself fail a check.", "Relaxing forms new Ti–Ga bonds of 2.88 Å in place of severed ones.", "It moves Ga atoms by up to 1.4 Å, so the values are of a face that has rearranged, and may no longer end as it was cut.", "Another cut of this face gives 2.0 J/m².", "The remaining notes are on the crystal's structure and ground state.", "The crystal lies 26 meV per atom above another structure of this formula, one from the Materials Project in space group I4/mcm."]}, "run_times": {"this_property": ["The learned potential PET-OMat, first guess at the structure, which DFT may not use (16 atoms): 9 s on 4 vCPUs (AMD EPYC).", "The learned potential PET-OMat, screening and relaxations of candidate slabs, 4 runs (at most 96 atoms): from 33 s (1 face) to 4.5 min (11 faces) on 16 vCPUs, summing to 8.1 min.", "r²SCAN relaxation in a fixed cell, 5 runs (spin-polarised, cell with vacuum): from 43 s (32 atoms, 25 k-points, 5 steps) to 3.9 min (48 atoms, 20 k-points, 6 steps) on 16 vCPUs (AMD EPYC), summing to 11 min.", "r²SCAN single point, 9 runs (spin-polarised): from 25 s (16 atoms, 832 k-points) to 4.7 min (48 atoms, 48 k-points, cell with vacuum) on 16 vCPUs (AMD EPYC), summing to 20 min.", "r²SCAN relaxation in a fixed cell, with its SCF unconverged (32 atoms, 35 k-points, spin-polarised, cell with vacuum): 12 min on 16 vCPUs (AMD EPYC).", "r²SCAN relaxation in a fixed cell (32 atoms, 35 k-points, spin-polarised, cell with vacuum, 4 steps): 33 min on 32 vCPUs (AMD EPYC).", "Together these used 31 vCPU-hours.", "These runs were for 6 cuts of its faces together."]}}